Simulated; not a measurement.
{"formula": "Ti2V2C3", "space_group": "C2/m", "property": "optical response and colour of a metal", "method": {"name": "r²SCAN", "program": "dft", "known_error": "In our tests on 21 metals, its reflectance near 633 nm missed the measured one by 4 percentage points in the median, but by 19 to 28 in copper, TiN and AuAl₂, and in an earlier test by 38 in VN."}, "notes": ["The spectrum is that of independent particles, without local fields or spin–orbit coupling. The free electrons' damping isn't calculated, but taken as 0.1 eV. The transitions between bands are smeared by 0.1 eV, and their lifetimes, which would smooth peaks and dips, are left out.", "A reflectance is a flat surface's at normal incidence, and the colour is that of its mirror reflection in daylight. They and ε are means over polarisations. The film is free-standing and has that mean ε, and the sunlight is AM1.5G. The sphere is far smaller than the wavelength, and a value for a range is a mean over photon energy.", "The lowest plasmon is taken as the first energy at which ε₁ rises through zero with an ε₂ under 2, or under 5 if that zero is sharp. The strongest peak of energy loss can lie far higher. Over 8 eV ε₁ often grazes zero, so the plasmon can be many eV wide, and another zero could have counted. Its energy hasn't been tested against measurement."], "caution": "The crystal's structure or ground state is in some doubt; see the notes after the results.", "values": {"unscreened_plasma_energy_of_free_electrons_eV": 3.18, "least_unscreened_plasma_energy_over_polarisations_eV": 2.76, "polarisation_of_plasmon_and_onset": "in the direction in which the crystal conducts best", "lowest_plasmon_eV": 12.73, "interband_onset_eV": null, "reflectance_percent": {"450 nm": 48, "550 nm": 48, "633 nm": 50, "650 nm": 51}, "permittivity_at_633_nm": {"ε1": 1.1, "ε2": 17}, "interband_ε2": {"0.5 eV": 62, "0.75 eV": 45, "1 eV": 37, "1.25 eV": 30, "1.5 eV": 24, "2 eV": 17, "3 eV": 13, "5 eV": 12}, "colour_CIELAB": {"L*": 75, "a*": 0, "b*": 1, "C*": 1}, "sunlight_absorbed_by_an_opaque_piece_percent": 45, "daylight_through_a_10_nm_film_percent": 26, "width_of_hyperbolic_range_eV": 0.0, "absorption_of_a_small_sphere_in_water_um2_per_um3": {"400 to 700 nm": 15, "700 to 1350 nm": 5.2}, "mean_interband_ε2_from_800_to_2500_nm": 38}, "structure": {"cell": {"a": 10.795, "b": 3.04, "c": 5.107, "beta": 115.81}, "sites": [["Ti", "4i", 0.372, 0, 0.7075], ["V", "4i", 0.135, 0, 0.8261], ["C", "2a", 0, 0, 0], ["C", "4i", 0.2672, 0, 0.2547]], "relaxed_in": "r²SCAN", "starting_structure": "a calculated one from the Alexandria database"}, "ground_state": {"method": "r²SCAN", "program": "dft", "energy_above_hull_meV_per_atom": 89, "magnetic_order": "none"}, "notes_on_the_results": {"notes": ["The free electrons' plasma energy is 3.18 eV (3.7 along b, 3.0 perpendicular to the ab plane and 2.8 along a). The plasmon is given for light polarised in the direction in which the crystal conducts best. That polarisation's ε₁ first rises through zero at 0.96 eV, but with an ε₂ of 33 that is too damped to count as a plasmon. The lowest zero that is sharp, or has little loss, is the plasmon at 12.73 eV.", "Up to 8 eV, the mean ε₂ of the transitions between bands has a local peak of 13 at 5.2 eV. For light polarised in the direction in which the crystal conducts best, the ε₂ of the transitions between bands is already over 1 at 0.3 eV, the lowest energy that is looked at, so no onset is given. A clear window, in which it stays under 1 just above the plasmon, is looked for only where the plasmon lies under 5 eV.", "At 633 nm, by axis, ε is −1.1 + 21i nearly perpendicular to the bc plane, 1.6 + 14i along b and 2.7 + 17i at 5° from c. Depending on the polarisation, the reflectance runs from 45 to 56%, a contrast of 10 points by the unrounded values.", "The absorption of a small sphere of it in water has no strong, clear peak between 0.5 and 5 eV, but rises to 35 μm² per μm³ by 5 eV. The sphere's plasmon needs ε₁ near −3.5 and a small ε₂.", "From 2.23 eV to 3.19 eV, ε₁ is negative for one polarisation and positive for another, and that is the widest of several such stretches. But to count as hyperbolic it has to be larger in size than ε₂ in both, and no such range is 0.05 eV wide. Within that stretch it comes nearest at 2.44 eV, where ε is −1.5 + 17i at 54° from a and 4.3 + 15i along b.", "The remaining notes are on the crystal's structure and ground state.", "The crystal lies 89 meV per atom above another structure of this formula, one from Alexandria in space group C2/m too but with its atoms arranged differently."]}, "run_times": {"this_property": ["r²SCAN single point with independent-particle optics (7 atoms, 972 k-points, 78 bands, k·p interpolation between the k-points): 80 s on 4 vCPUs (AMD EPYC)."]}}